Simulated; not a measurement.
{"formula": "LiLa2FeO6", "space_group": "R-3", "property": "magnetocrystalline anisotropy and orbital moments", "method": {"name": "r²SCAN with spin–orbit coupling, in the projected form, by second variation", "program": "dft", "known_error": "On insulators with first-row d³ or high-spin d⁵ ions in our tests, it missed the measured anisotropy by up to 0.35 meV per magnetic atom. On eight of those in the DFT code, second variation missed by up to 0.13 meV, which was half of that crystal's measured value, and gave the wrong sign for one with a tiny anisotropy. r²SCAN has no unique form for spins that can tilt. On 60 random magnets with small cells, in the DFT code but with older PAW data and coarser k-meshes, the spin–orbit part in its multicollinear form, which we trust less, differed from the projected form's by a median of 21%, and had the other sign for 6. In the projected form, second variation came within 10% of self-consistent runs for 56 of the 58 of those that had both."}, "notes": ["These values belong to the calculated collinear order, which may well not be the real one, and another order would have others.", "The anisotropy is for 0 K, and includes the dipolar energy. We haven't tested the orbital moments against measurements.", "The remaining notes are on the crystal's structure and ground state.", "In our tests on oxides, the gap in r²SCAN with a U missed measured ones by 0.5 eV on average, and was about as often too wide as too narrow.", "r²SCAN+U can choose the wrong magnetic order, or give one to a crystal that really has none."], "caution": "Some of these results are doubtful; see the notes after them.", "values": {"anisotropy_constant_MJ_per_m3": 0.038, "anisotropy_energy_meV_per_magnetic_atom": 0.027, "easy_axis": "[0.58 −0.35 1]", "hard_axis": "[1 0.95 −0.03]", "direction_is_clear_of_the_known_error": false, "orbital_moments_μB": {"spins along [0.58 −0.35 1]": {"Fe": 0.005}, "spins along [−0.79 1 0.21]": {"Fe": 0.007}}}, "structure": {"cell": {"a": 5.459, "c": 13.111}, "sites": [["Li", "3a", 0, 0, 0], ["La", "6c", 0, 0, 0.2497], ["Fe", "3b", 0, 0, 0.5], ["O", "18f", 0.0176, 0.4599, 0.2472]], "relaxed_in": "r²SCAN+U (U = 2.5 eV on Fe)", "starting_structure": "a calculated one from the Materials Project"}, "ground_state": {"method": "r²SCAN+U", "program": "dft", "energy_above_hull_meV_per_atom": 0, "magnetic_order": "antiferromagnetic"}, "notes_on_the_results": {"notes": ["In the calculated order, spins are opposed in 2/3 of the Fe–Fe pairs at 5.39 Å and in 2/3 at 5.46 Å. The real crystal's pattern can be another.", "Spin–orbit coupling is added to the collinear state by second variation. In r²SCAN the spin moments within atomic spheres are Fe ±2.37, O ±0.05 μB. This calculation leaves out the U, so its moments and gap differ from the ground state's. Without spin–orbit coupling, and on a rough k-mesh, the gap is about 1.5 eV.", "The easiest direction comes out as [0.58 −0.35 1]. Spins along [−0.79 1 0.21] cost 0.0268 meV per magnetic atom more, and along [1 0.95 −0.03], the hardest, 0.0398. The barrier between the first two is K = 0.0380 MJ/m³. K is less than semilocal functionals usually miss by in an insulator, so which direction is easier isn't settled. The order has less symmetry than the crystal, and this is for the domain whose spins are reversed by the shortest step along [211] and kept by that along [1 −1 −1].", "In meV per magnetic atom, the energy along [−0.79 1 0.21] less that along [0.58 −0.35 1] is made of +0.0315 from spin–orbit coupling in second variation and −0.0047 from the dipolar fields between the atoms (without a sample's shape). Half the change in each element's spin–orbit energy is Li +0.0000, La +0.0087, Fe +0.0215, O +0.0015. That splits what two elements cause together equally between them, and would add up to the first part if second order were exact.", "Orbital moments are means over a site's atoms, projected on orthogonalised (Löwdin) atomic orbitals, in second variation, and positive where parallel to the atom's spin.", "The dipolar part is summed over the spin density of the run without spin–orbit coupling. It leaves out each atom's field on itself, taking an atom to be all the points that lie nearest to it. With touching spheres as the atoms, it would be −0.0043 meV per magnetic atom, in place of −0.0047.", "In its projected form, r²SCAN sees the spin density only along the direction that is being tested, so a tilt of the spins away from that direction has no exchange field.", "The finest k-mesh has 384 points, with a smearing of 0.05 eV. The directions are compared by their free energies at that smearing. The PAW data and the cutoff, of 594 eV, are the defaults of the DFT code."]}, "run_times": {"this_property": ["r²SCAN single point (20 atoms, 48 k-points, spin-polarised): 46 s on 4 vCPUs (Intel Xeon).", "NumPy and SciPy, dipolar sum over the spin density: 15 s on 4 vCPUs (Intel Xeon).", "r²SCAN single point with force-theorem magnetic anisotropy, continued from the converged state, 2 runs (20 atoms, 48 k-points, spin-polarised): 2.1 min and 7.8 min (384-point k-mesh for the non-self-consistent bands) on 4 vCPUs (Intel Xeon).", "Together these used 44 vCPU-minutes."]}}